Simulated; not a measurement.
{"formula": "ScMgCuGa", "space_group": "F-43m", "property": "relaxed structure and formation energy", "method": {"name": "r²SCAN", "program": "dft", "known_error": "On alloys and other crystals with few anions or none in our tests, it missed measured formation enthalpies by 0.05 eV per atom and volumes by 1.5% on average. Its competing phases and elements may have used any of our builds. Put on one zero, their energies agreed within 0.13 meV per atom in nine of ten, but about one magnetic run in fifty ended in another state."}, "notes": ["A learned potential took the relaxation's first steps, and DFT finished it. No distortion of lower symmetry was looked for, except any that an order of spins or orbitals brings, so the crystal may be unstable against one.", "The hull is built from a list of measured and predicted phases of these elements, in the same method. Most of those were relaxed by a learned potential and then loosely by DFT, which in a few left the potential's cell as it was.", "In our tests the cohesive energies of 22 transition metals missed by 0.4 eV per atom on average, and a compound carries its elements' errors in proportion.", "The states at the Fermi level are averaged over about 0.1 eV.", "The formation energy is relative to hcp Sc (ferromagnetic in r²SCAN, unlike the real metal; the moments lower that metal by about 40 meV per Sc atom), hcp Mg, fcc Cu and α-Ga.", "Our list of phases has no other structure of this formula, so none was compared."], "structure": {"cell": {"a": 6.47}, "sites": [["Sc", "4a", 0, 0, 0], ["Mg", "4b", 0.5, 0.5, 0.5], ["Cu", "4c", 0.25, 0.25, 0.25], ["Ga", "4d", 0.75, 0.75, 0.75]], "relaxed_in": "r²SCAN", "before_relaxation": {"source": "a calculated one from the Open Quantum Materials Database", "space_group": "F-43m", "cell": {"a": 6.499}, "sites": [["Sc", "4a", 0, 0, 0], ["Mg", "4b", 0.5, 0.5, 0.5], ["Cu", "4c", 0.25, 0.25, 0.25], ["Ga", "4d", 0.75, 0.75, 0.75]]}}, "values": {"formation_energy_eV_per_atom": -0.372, "energy_above_hull_meV_per_atom": 53, "cohesive_energy_eV_per_atom": 3.49, "band_gap_eV": 0.0, "states_at_fermi_level_per_eV_per_atom": 0.32, "unenhanced_sommerfeld_coefficient_mJ_per_K2_per_mol_of_atoms": 0.76, "density_g_per_cm3": 4.97, "volume_Å3_per_atom": 16.93, "magnetic_order": "none", "dimensions_of_bonding": 3, "is_polar": false, "nearest_neighbours_Å": {"Mg–Cu": 2.8, "Mg–Ga": 2.8, "Sc–Cu": 2.8}, "neighbours": {"Sc": "4 Cu at 2.80 Å, 4 Ga at 2.80 Å and 6 Mg at 3.24 Å", "Mg": "4 Cu at 2.80 Å, 4 Ga at 2.80 Å and 6 Sc at 3.24 Å", "Cu": "4 Sc at 2.80 Å, 4 Mg at 2.80 Å and 6 Ga at 3.24 Å", "Ga": "4 Mg at 2.80 Å, 4 Sc at 2.80 Å and 6 Cu at 3.24 Å"}, "lowest_mixture_of_other_formulas": [{"formula": "ScCuGa", "space_group": "Imm2", "share_of_atoms": 0.5, "formation_energy_eV_per_atom": -0.561, "structure_is_from": "Alexandria"}, {"formula": "Mg2Cu", "space_group": "Fddd", "share_of_atoms": 0.25, "formation_energy_eV_per_atom": -0.095, "structure_is_from": "the Materials Project"}, {"formula": "ScMgGa", "space_group": "P6_3/mmc", "share_of_atoms": 0.25, "formation_energy_eV_per_atom": -0.482, "structure_is_from": "OQMD"}], "energy_above_that_mixture_meV_per_atom": 53}, "notes_on_the_results": {"notes": ["No lower state came from starting with parallel spins."]}, "run_times": {"relaxation_and_ground_state": ["The learned potential PET-MAD, first guess at the structure, which DFT may not use (4 atoms): 11 s on 4 vCPUs (Intel Xeon).", "r²SCAN single point, 4 runs (4 atoms): from 5 s (8×8×8 k-mesh, light settings) to 7 s (8×8×8 k-mesh, spin-polarised, light settings) on 4 vCPUs (AMD EPYC), summing to 25 s.", "r²SCAN relaxation, 2 runs (4 atoms, 4 steps): 7 s (8×8×8 k-mesh) and 17 s (15×15×15 k-mesh) on 4 vCPUs (AMD EPYC).", "r²SCAN single point with band energies (4 atoms, 9×9×9 k-mesh, bands at 108 k-points): 10 s on 4 vCPUs (AMD EPYC).", "Together these used 4.7 vCPU-minutes."]}}